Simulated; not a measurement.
{"formula": "CdIn4As4Se", "space_group": "R3m", "property": "phonon spectrum", "method": {"name": "harmonic phonons by finite displacements in r²SCAN+rVV10", "program": "The DFT code for the forces and phonopy 4.13 for the dynamical matrices, with our own scripts for the force constants, their interpolation and the sums", "known_error": "In our tests of r²SCAN on insulators without moments, the highest optical frequency at Γ, without any longitudinal shift, was typically 1.3% from the measured one (91 crystals) and the entropy at 298 K 1.2% (62), with nine in ten within about 6 and 4%, but one soft polar mode was 30% too low. Those tests had phonopy's usual interpolation, and not this one, which hasn't been tested against measurement. It's least sure for the softest sound waves, which it can make too stiff or too soft, and so for the displacements, above all in layers, chains or molecules."}, "notes": ["The force constants are from frozen waves at 4 distinct wavevectors, on a superlattice that is at least 8 Å across. The softest waves were calculated again with more k-points.", "The band gap in r²SCAN+rVV10 is too small for Born charges, so the LO–TO splitting is left out near Γ, and the top of each band of modes may be too low. So may the highest frequency, and any gap between the bands may be too wide or not be real.", "On a superlattice under 10 Å across the displacements may be off by 5% or more, since it has few of the long waves on which they rest.", "The sums over the modes are given whether or not the crystal survives to each temperature, and leave out anharmonicity and thermal expansion.", "An instability between the calculated wavevectors could be missed, as could a weak one to a uniform strain.", "The Debye temperature is that of a Debye spectrum with the same mean frequency, and can lie far from the usual one, which rests on the sound waves.", "Wavevectors q are in the reciprocal axes of the conventional cell."], "caution": "Some of these results are doubtful; see the notes after them.", "values": {"has_imaginary_modes": false, "highest_frequency_cm-1": 232, "optical_frequencies_at_gamma_cm-1": [29, 29, 30, 30, 38, 38, 41, 41, 78, 80, 132, 139, 154, 154, 202, 208, 212, 214, 214, 216, 216, 217, 217, 219, 219, 225, 227], "frequencies_at_zone_boundary_cm-1": {"q = (0, 0, 3/2)": [17, 17, 18, 18, 34, 34, 38, 38, 40, 41, 41, 41, 110, 114, 146, 154, 154, 204, 214, 214, 215, 216, 216, 217, 217, 219, 219, 220, 228, 230], "q = (1/2, 0, 1/2)": [37, 40, 45, 49, 51, 52, 53, 56, 65, 66, 121, 138, 148, 156, 159, 162, 174, 191, 199, 199, 205, 210, 215, 215, 217, 217, 218, 220, 221, 222], "q = (0, 1/2, 1)": [38, 45, 47, 48, 50, 52, 52, 53, 65, 67, 122, 143, 145, 146, 162, 165, 174, 191, 198, 201, 203, 212, 215, 215, 216, 217, 218, 220, 220, 222]}, "dispersion_cm-1": {"(ζ, 0, 0)": {"ζ = 0": [0, 0, 0, 29, 29, 30, 30, 38, 38, 41, 41, 78, 80, 132, 139, 154, 154, 202, 208, 212, 214, 214, 216, 216, 217, 217, 219, 219, 225, 227], "ζ = 3/4*": [30, 37, 37, 41, 43, 48, 51, 51, 71, 78, 87, 102, 121, 127, 146, 158, 163, 194, 202, 210, 212, 215, 217, 217, 217, 218, 220, 220, 222, 222], "ζ = 3/2": [38, 45, 47, 48, 50, 52, 52, 53, 65, 67, 122, 143, 145, 146, 162, 165, 174, 191, 198, 201, 203, 212, 215, 215, 216, 217, 218, 220, 220, 222]}, "(ζ, ζ, 0)": {"ζ = 0": [0, 0, 0, 29, 29, 30, 30, 38, 38, 41, 41, 78, 80, 132, 139, 154, 154, 202, 208, 212, 214, 214, 216, 216, 217, 217, 219, 219, 225, 227], "ζ = 1/3*": [44, 45, 48, 51, 52, 71, 86, 87, 88, 89, 120, 138, 144, 144, 145, 165, 173, 186, 193, 193, 194, 211, 212, 214, 214, 215, 222, 224, 224, 227], "ζ = 1/2": [38, 45, 47, 48, 50, 52, 52, 53, 65, 67, 122, 143, 145, 146, 162, 165, 174, 191, 198, 201, 203, 212, 215, 215, 216, 217, 218, 220, 220, 222]}, "(0, 0, ζ)": {"ζ = 0": [0, 0, 0, 29, 29, 30, 30, 38, 38, 41, 41, 78, 80, 132, 139, 154, 154, 202, 208, 212, 214, 214, 216, 216, 217, 217, 219, 219, 225, 227], "ζ = 3/4*": [9, 9, 20, 24, 24, 33, 33, 38, 38, 41, 41, 61, 96, 125, 144, 154, 154, 205, 212, 214, 214, 216, 216, 216, 217, 217, 219, 219, 222, 231], "ζ = 3/2": [17, 17, 18, 18, 34, 34, 38, 38, 40, 41, 41, 41, 110, 114, 146, 154, 154, 204, 214, 214, 215, 216, 216, 217, 217, 219, 219, 220, 228, 230]}}, "density_of_states": {"bin_width_cm-1": 20, "percent_of_modes": [0, 6, 18, 9, 3, 3, 5, 8, 5, 7, 27, 10]}, "mean_frequency_cm-1": 142, "mean_frequency_by_element_cm-1": {"Cd": 98, "In": 122, "As": 172, "Se": 145}, "debye_temperature_of_the_mean_frequency_K": 272, "widest_gap_cm-1": 11, "branch_groups": [{"branches": 17, "range_cm-1": [0, 175], "kinetic_energy_percent": {"In": 50, "As": 20, "Cd": 16, "Se": 13}}, {"branches": 13, "range_cm-1": [186, 232], "kinetic_energy_percent": {"As": 66, "In": 27}}], "zero_point_energy_meV_per_atom": 26.4, "vibrational_free_energy_meV_per_atom": {"50 K": 25, "100 K": 19, "200 K": -5, "298 K": -41, "600 K": -194, "1000 K": -457}, "vibrational_entropy_J_per_K_mol_atoms": {"50 K": 6.8, "100 K": 16.2, "200 K": 30.2, "298 K": 39.5, "600 K": 56.5, "1000 K": 69.1}, "isochoric_heat_capacity_J_per_K_mol_atoms": {"50 K": 9.6, "100 K": 17.3, "200 K": 22.5, "298 K": 23.8, "600 K": 24.6, "1000 K": 24.8}, "isochoric_specific_heat_at_298_K_J_per_g_K": 0.25, "mean_on_site_force_constant_N_per_m": {"Cd": 85, "In": 134, "As": 151, "Se": 112}, "rms_displacement_along_one_axis_at_298_K_Å": {"Cd": 0.142, "In": 0.119, "As": 0.112, "Se": 0.122}, "rms_displacement_along_one_axis_at_0_K_Å": {"Cd": 0.047, "In": 0.042, "As": 0.044, "Se": 0.046}, "rms_displacement_by_axis_at_298_K_Å": {"Cd": {"c": 0.13, "perpendicular to c": 0.148}, "In": {"c": 0.121, "perpendicular to c": 0.118}, "As": {"c": 0.113, "perpendicular to c": 0.112}, "Se": {"c": 0.112, "perpendicular to c": 0.127}}}, "structure": {"cell": {"a": 4.299, "c": 52.852}, "sites": [["Cd", "3a", 0, 0, 0], ["In", "3a", 0, 0, 0.1983], ["In", "3a", 0, 0, 0.3986], ["In", "3a", 0, 0, 0.5978], ["In", "3a", 0, 0, 0.7984], ["As", "3a", 0, 0, 0.049], ["As", "3a", 0, 0, 0.2484], ["As", "3a", 0, 0, 0.4488], ["As", "3a", 0, 0, 0.8486], ["Se", "3a", 0, 0, 0.6474]], "relaxed_in": "r²SCAN+rVV10", "starting_structure": "a calculated one, made by putting other elements into a structure from the Materials Project or the Crystallography Open Database and relaxing it with the learned potential PET-OMat"}, "ground_state": {"method": "r²SCAN+rVV10", "program": "dft", "energy_above_hull_meV_per_atom": 8, "magnetic_order": "none"}, "notes_on_the_results": {"notes": ["For the interpolation, each force constant is shared among its pair's periodic images, with weights that fall as the seventh power of their distance, and the shares are then adjusted to meet Born and Huang's conditions of rotational invariance and zero stress. That leaves the modes at the superlattice's own wavevectors as they were calculated.", "With so small a gap the electrons are smeared by 0.15 eV, as a metal's are, which can put some of them across it.", "The zone's boundary is listed only where a wave doubles the cell. The softest mode there has 61% of its kinetic energy on In and 39% on As, and moves the atoms mostly perpendicular to c.", "The dispersion's lines are in the reciprocal axes of the conventional cell, and run from Γ up to the wave that doubles the primitive cell. A point with * is interpolated, which is least sure for the lowest branches, and can make a real mode imaginary, or an imaginary one real. On a superlattice under 10 Å across, a low mode with * can be off by half or more, as one was in our test of HfVGe. Without the LO–TO splitting, its longitudinal modes may be too low at ζ = 0, and any interpolated point is less sure.", "The remaining notes are on the crystal's structure and ground state.", "In r²SCAN+rVV10, a gap as narrow as this crystal's is often half the real one, or less."]}, "run_times": {"this_property": ["r²SCAN+rVV10 single point (10 atoms, 200 k-points): 42 s on 4 vCPUs (AMD EPYC).", "r²SCAN+rVV10 single point, 81 runs: from 21 s (10 atoms, 200 k-points) to 4.8 min (20 atoms, 392 k-points) on 16 vCPUs (AMD EPYC), summing to 1.9 h.", "phonopy, phonon spectrum and thermal properties from given force constants (10 atoms): 2 s on 4 vCPUs (Intel Xeon).", "phonopy, phonon spectrum and thermal properties from given force constants (10 atoms): 2 s on 1 vCPU (Intel Xeon).", "phonopy, phonon density of states from given force constants (10 atoms): 1 s on 1 vCPU (Intel Xeon).", "phonopy, phonon dispersion from given force constants (10 atoms): 1 s on 1 vCPU (Intel Xeon).", "Together these used 31 vCPU-hours."]}}